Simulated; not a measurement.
{"formula": "BiPdScSe3", "space_group": "P2_1/m", "property": "Bader charges", "method": {"name": "r²SCAN+rVV10, with Bader's analysis of the density", "program": "our DFT code", "known_error": "In our tests on over 100 crystals, our DFT code's and VASP's mean charges of an element differed by 0.01 e in the median, and by about 0.3 e at most, in perchlorates, where our DFT code's match a calculation with all the electrons."}, "notes": ["Sites are numbered by element in the order of the structure's list, and are given only where an element's atoms differ by 0.05 e or more.", "A Bader charge is not an oxidation state: in a salt it's usually smaller, and in an alloy it also counts how the atoms share the space.", "Our own script averages the atoms' charges, and gives any maximum of the density on a bond between two like atoms of a non-metal or metalloid to those atoms.", "The values leave out spin–orbit coupling.", "The remaining notes are on the crystal's structure and ground state.", "The ground state's two gaps alone don't show whether spin–orbit coupling has inverted the bands.", "Without spin–orbit coupling, the gap in r²SCAN+rVV10 of a compound of Pb, Bi or Po can be far wider than the real one, as it is in PbTe and Bi₂Te₃."], "values": {"mean_charges_e": {"Bi": 1.04, "Pd": -0.17, "Sc": 1.78, "Se": -0.88}, "charges_of_unlike_sites_e": {"Se1": -0.85, "Se2": -1.14, "Se3": -0.65}, "mean_basin_volumes_Å3": {"Bi": 23.2, "Pd": 17.0, "Sc": 10.7, "Se": 28.6}}, "structure": {"cell": {"a": 7.681, "b": 3.87, "c": 9.382, "beta": 101.19}, "sites": [["Bi", "2e", 0.1581, 0.25, 0.3144], ["Pd", "2e", 0.0842, 0.25, 0.6026], ["Sc", "2e", 0.6569, 0.25, 0.1525], ["Se", "2e", 0.0999, 0.25, 0.8751], ["Se", "2e", 0.587, 0.25, 0.8563], ["Se", "2e", 0.6967, 0.25, 0.4516]], "relaxed_in": "r²SCAN+rVV10", "starting_structure": "a calculated one from the Open Quantum Materials Database"}, "ground_state": {"method": "r²SCAN+rVV10", "program": "our DFT code", "energy_above_hull_meV_per_atom": 92, "magnetic_order": "none"}, "run_times": {"this_property": ["Our DFT code, r²SCAN+rVV10 single point with Bader charges (12 atoms, 140 k-points): 16 s on 16 vCPUs (Intel Xeon)."]}}